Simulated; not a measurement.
{"step": "Ir(CH2CHCH2)* + H* → Ir* + CH3CHCH2*", "face": "Ir(111)", "about": "Part of a network of reactions for the thermal atomic layer deposition of Ir on itself. The slab was cut from the crystal at rev-vdW-DF2's lattice (a = 3.859 Å), and is 11.1 Å thick, with its lowest 67% of atoms held. In rev-vdW-DF2's tests of this slab with Cl, CO and an adatom, a finer k-mesh than the energies' moved an energy of adsorption by up to 0.02 eV (1.0%), a wider cell (where the site was the same) by 0.05 eV (2.3%), and more held layers by 0.06 eV (2.9%), where the percentages are of those energies' mean size.", "method": "Plane-wave PAW DFT in our DFT code. rev-vdW-DF2 made the structures and vibrations, from starts that learned potentials proposed, and r²SCAN+rVV10, optB88-vdW and RPBE are single points on those structures. optB88-vdW is close kin to rev-vdW-DF2, so their agreement shows little, and RPBE has no dispersion, so it binds large fragments too weakly. A star marks what is adsorbed. Each fragment is alone in its cell on a clean face, where a film that grows is crowded and rough. Energies are electronic, with no zero-point energy unless they say so. The slab is Ir96, with its lowest 64 atoms held, in a cell of 1.03 nm² by 30 Å, with a dipole correction. Its k-mesh is 2×2 shifted for structures and 3×3 shifted for energies, which are extrapolated from a Gaussian smearing of 0.2 eV. Each energy had a search for lower electronic states. rev-vdW-DF2's also tested for a magnet, and the other methods have spin only where it found one. Wavenumbers are with the slab held still, so by the reduced mass the stretch of a bond to one of its atoms is too low, by up to about half where that atom is much the lighter. Reactants and products are each at their lowest found, and apart, from runs that aren't among those timed here. Atoms count as bonded within 1.22 times the sum of their covalent radii plus 0.1 Å, and hollows of different stacking aren't told apart.", "search": "The learned potential PET-MAD began 32 scans, and refined the lowest. Another learned potential climbed from 32 copies of the lowest tops. DFT tried 3 of the lowest paths, and a lower one may exist. Moves between sites and conformers are taken to be faster than the step. One calculator jumped between all these structures, which is the likely cause of any warning on its trajectory's energy.", "known_errors": ["Against 15 barriers of small molecules on Ru, Rh, Ir and NiAl, derived from measurements (three are those of functionals that match molecular beams, one of them RPBE), the mean absolute error was 0.41 eV (46% of the mean size) in rev-vdW-DF2, 0.50 (55%) in r²SCAN+rVV10, 0.35 (39%) in optB88-vdW and 0.16 (18%) in RPBE. On average rev-vdW-DF2 put the 7 from the gas 0.56 eV (77%) too low, the 5 splittings on the surface 0.29 eV (31%) too low and the 3 recombinations 0.28 eV (22%) too high. In rev-vdW-DF2, 29 differences between them of over 0.2 eV (0.87 on average) were 58% off, and 86% had the right sign. So rev-vdW-DF2 missed our pass mark (0.2 eV and 25%, with differences under 50% off and 85% right in sign). RPBE met it. Trends between faces are barely tested. No measured case had a halogen, a precursor or a large ligand, or was on Mo or a silicide.", "In all 26 whole reactions that were checked against tabulated enthalpies (of metal halides, carbonyls and RuO₄), all four methods put the way from the gaseous precursor to the film too far uphill, by a mean 1.6 to 1.9 eV a molecule (47% to 57% of the mean size). Their spread doesn't show this error, and how it's shared among the steps is unknown.", "A random 162 steps were searched again on PET-MAD alone, about three times as hard and from another seed. In rev-vdW-DF2 its top was over 0.1 eV lower (about 14% of a typical barrier) in 24, and that much higher in 11. Only 10 of the lower ones were converged saddles that lead to the products, and those were at most 0.5 eV lower.", "As a test of the program alone, VASP made r²SCAN+rVV10 single points on the same structures for 1099 steps of smaller fragments without spin. Its barriers differed from our DFT code's by a mean 0.004 eV (0.6% of their mean size), and by at most 0.03."], "outcome": "The top is a saddle that was converged on DFT's forces, with a negative curvature along its mode. DFT relaxations from its two sides gave the structures before and after it. Those could stop at 0.05 eV/Å, so either may be a shelf and no true minimum. It's the highest point of a path of several stages, not all of which DFT followed.", "top_above_the_reactants_eV": {"rev-vdW-DF2": 1.58, "r²SCAN+rVV10": 1.73, "optB88-vdW": 1.55, "RPBE": 2.01, "range": "0.46 eV, 27% of their mean size (0.18 eV without RPBE)"}, "reaction_energy_eV": {"rev-vdW-DF2": 0.93, "r²SCAN+rVV10": 1.06, "optB88-vdW": 0.86, "RPBE": 1.24, "range": "0.38 eV, 37% of their mean size (0.20 eV without RPBE)", "signs": "agree"}, "rates": {"about": "By transition-state theory, at kT/h over the highest in free energy of the top and the two sides, with no tunnelling, diffusion or count of equivalent paths. Where two fragments meet, a constant is per site, and is to be multiplied by both coverages. The adsorbate's atoms vibrate harmonically on a rigid slab, with imaginary modes and those under 50 cm⁻¹ raised to that, which understates the entropy of what is loosely bound.", "°C": [200, 300, 400], "forward": {"rev-vdW-DF2_zero_point_change_to_the_top_eV": 0.04, "rev-vdW-DF2_prefactor_over_the_top_at_300_°C_per_s": "6.0e+11", "log10_rate_constant_per_s": {"rev-vdW-DF2": [-5.5, -2.5, -0.4], "r²SCAN+rVV10": [-7.1, -3.8, -1.5], "optB88-vdW": [-5.1, -2.2, -0.1], "RPBE": [-10.0, -6.2, -3.6], "range": [4.9, 4.0, 3.5], "range_without_RPBE": [2.0, 1.6, 1.4]}}, "backward": {"rev-vdW-DF2_zero_point_change_to_the_top_eV": -0.06, "rev-vdW-DF2_prefactor_over_the_top_at_300_°C_per_s": "2.1e+12", "log10_rate_constant_per_s": {"rev-vdW-DF2": [5.9, 7.1, 7.9], "r²SCAN+rVV10": [5.8, 7.0, 7.8], "optB88-vdW": [5.6, 6.8, 7.6], "RPBE": [4.7, 6.1, 7.0], "range": [1.2, 1.0, 0.9], "range_without_RPBE": [0.3, 0.3, 0.3]}}}, "in_rev-vdW-DF2": {"apart": {"Ir(CH2CHCH2)*": "Ir to 3 Ir", "H*": "H to 1 Ir", "Ir*": "Ir to 3 Ir", "CH3CHCH2*": "C to 1 Ir (×2)"}, "along_the_path": {"before": {"eV_against_the_top_on_the_structures_mesh": -0.61, "parting_Ir1–C7_Å": 2.02, "forming_C2–H10_Å": 1.11, "bonded": "Ir to 3 Ir; C to 1 Ir"}, "top": {"eV_against_the_top_on_the_structures_mesh": 0.0, "parting_Ir1–C7_Å": 2.76, "forming_C2–H10_Å": 1.1, "bonded": "Ir to 3 Ir; C to 1 Ir (×2)"}, "after": {"eV_against_the_top_on_the_structures_mesh": -0.06, "parting_Ir1–C7_Å": 3.13, "forming_C2–H10_Å": 1.1, "bonded": "Ir to 3 Ir; C to 1 Ir; C to 2 Ir; H to 1 Ir"}}, "at_the_top": {"bonds_to_the_slab_Å": {"Ir1–Ir(s)": [2.41, 2.44, 2.65], "C5–Ir(s)": [2.15], "C7–Ir(s)": [2.15]}, "own_bonds_Å": {"C2–C5": 1.52, "C5–C7": 1.5}, "bader_charge_e": -0.15, "bader_charges_e": {"Ir1": -0.01, "C2": 0.01, "C5": -0.07, "C7": -0.14}, "work_function_eV": {"clean": 5.75, "with_it": 4.79}, "d_band_centre_of_the_bonded_atoms_when_clean_eV": -2.13, "largest_move_of_a_slab_atom_Å": 0.3, "wavenumbers_cm-1": "86i 57 101 120 156 161 246 263 387 422 515 592 854 903 925 1005 1050 1069 1112 1272 1331 1339 1374 1415 2654 2732 2878 2918 2944 2997", "structure_Å": "Ir1 0.00 0.00 1.89; C2 0.41 -2.90 3.10; H3 1.21 -3.65 2.97; H4 0.88 -1.92 2.87; C5 -0.80 -3.17 2.22; H6 -1.26 -4.12 2.50; C7 -1.81 -2.06 2.21; H8 -1.61 -1.27 2.99; H9 -2.85 -2.40 2.38; H10 0.11 -2.89 4.16; Ir(s) -1.82 -1.08 0.29; Ir(s) -0.43 1.47 0.03; Ir(s) 1.09 -1.11 0.02; Ir(s) -0.40 -3.43 0.12"}}, "run_times": ["a search for a fragment's poses with the learned potential PET-MAD (105 atoms): 838 s on 16 vCPUs (AMD EPYC).", "a search for a step's saddles with the learned potential PET-MAD (106 atoms): 3,016 s on 16 vCPUs (AMD EPYC).", "rev-vdW-DF2 search for a saddle and its ends in our DFT code, with the learned potential PET-MAD choosing the steps (106 atoms): 2,006 s on 16 vCPUs (AMD EPYC).", "rev-vdW-DF2 relaxation of a slab in our DFT code (96 atoms): 58 s on 16 vCPUs (AMD EPYC).", "rev-vdW-DF2 single point on a slab in our DFT code, with a search for lower electronic states, 3 runs (96 to 106 atoms): 37 to 872 s each on 16 vCPUs (AMD EPYC).", "r²SCAN+rVV10 single point on a slab in our DFT code, with a search for lower electronic states, 2 runs (96 to 106 atoms): 276 to 530 s each on 16 vCPUs (AMD EPYC).", "optB88-vdW single point on a slab in our DFT code, with a search for lower electronic states, 2 runs (96 to 106 atoms): 70 to 198 s each on 16 vCPUs (AMD EPYC).", "RPBE single point on a slab in our DFT code, with a search for lower electronic states, 2 runs (96 to 106 atoms): 52 to 95 s each on 16 vCPUs (AMD EPYC).", "searches for saddles and their ends with a learned potential, and not DFT (106 atoms): 34 s on one shared H100.", "rev-vdW-DF2 force constants of an adsorbate by finite differences in our DFT code, 2 runs (106 atoms): 1,240 to 1,347 s each on 16 vCPUs (AMD EPYC)."]}